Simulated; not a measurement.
{"formula": "Co23B6", "space_group": "Fm-3m", "property": "orbital make-up of the electronic states", "method": {"name": "r²SCAN, with Löwdin's projections of the states", "program": "our DFT code", "known_error": "In our tests on 61 crystals, our DFT code and VASP agreed within 0.05 eV on a centre and 1 point on a share nine times in ten, but another choice of orbitals often changes a share by 10 to 60% of itself, and typically moves a centre by 0.1 eV, or by 0.3 for an early metal's d and 0.7 for a metal's p."}, "notes": ["Our DFT code projects the states on free atoms' orbitals, made orthogonal by Löwdin's method, and our own script averages over energy, so counts and shares are approximate.", "A shell's centre is the mean energy of the middle 80% of its filled states, over all its element's atoms, and its marks are the means around their 10% and 90% points. Its count includes its share of the bonds, so a formally empty shell has one too.", "Energies are from the Fermi level, and states are counted down to −12 eV, or −17 for B 2p. A shell may have gaps between its marks, so its centre is a mean and needn't be a level. Weight in a distant band can pull a mark far out, and the centre too.", "Densities of states are of both spins, and are converged to about 5%, except beside narrow peaks and in dips. Those at the Fermi level are averaged over about 0.1 eV, so beside a steep edge they take in its tail.", "The rest of the states lies in shells that aren't named, such as most elements' outer s, or in no orbital, as between the atoms. Most metals' empty p shells aren't projected on, so their neighbours' counts and shares take in part of that weight.", "The remaining notes are on the crystal's structure and ground state.", "r²SCAN puts the magnetic metals Cr, Fe and Co too low in energy beside many of their compounds, so one that has been made can seem unstable, most of all where that element is among its competing phases.", "r²SCAN can give a metal moments that are too large, or that the real one lacks, and can choose the wrong order."], "values": {"filled_shells": {"Co 3d": {"electrons_per_atom": 7.8, "centre_eV": -2.72, "lower_mark_eV": -5.0, "upper_mark_eV": -0.7}, "B 2p": {"electrons_per_atom": 2.9, "centre_eV": -4.79, "lower_mark_eV": -6.9, "upper_mark_eV": -2.0}}, "states_at_the_fermi_level_per_eV_per_atom": 0.78, "mean_states_per_eV_per_atom_in_ranges_from_the_fermi_level": {"−1.5 to 0 eV": 0.95, "−0.3 to 0 eV": 1.19, "0 to 0.3 eV": 0.73, "0 to 1.5 eV": 0.86}, "shares_at_the_fermi_level_percent": {"Co 3d": 86, "B 2p": 5, "the rest": 8}, "states_at_the_fermi_level_per_eV_per_atom_of_its_element": {"Co 3d": 0.85, "B 2p": 0.21}}, "structure": {"cell": {"a": 10.373}, "sites": [["Co", "4a", 0, 0, 0], ["Co", "8c", 0.25, 0.25, 0.25], ["Co", "32f", 0.3798, 0.3798, 0.3798], ["Co", "48h", 0, 0.1706, 0.1706], ["B", "24e", 0.2759, 0, 0]], "relaxed_in": "r²SCAN", "starting_structure": "a measured one from the Crystallography Open Database"}, "ground_state": {"method": "r²SCAN", "program": "our DFT code", "energy_above_hull_meV_per_atom": 34, "magnetic_order": "ferromagnetic"}, "notes_on_the_results": {"notes": ["Within 1.5 eV of the Fermi level the density of states, per eV and atom and averaged over about 0.1 eV, is highest (1.55) at the lower end of that range. Within 1.5 eV of the Fermi level it is lowest (0.49) at the upper end of that range."]}, "run_times": {"this_property": ["Our DFT code, r²SCAN single point with density of states (29 atoms, 6×6×6 k-mesh, 11×11×11 k-mesh for the density of states, spin-polarised): 87 s on 16 vCPUs (AMD EPYC)."]}}